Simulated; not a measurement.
{"title": "A matched pair for the selective deposition of Al: AlH₃(NMe₃), with aniline as the inhibitor, on TiN(100) and on Si₃N₄", "precursor": "AlH₃(NMe₃) [trihydrido(trimethylamine)aluminium]", "inhibitor": "aniline", "co-reactant": "H₂ [hydrogen]", "series": ["Selective deposition: each precursor, after aniline, on two surfaces. The first is bare TiN(100), and the second is amorphous Si₃N₄ with 4.3 NH₂ and 4.3 NH per nm²"], "method": "Plane-wave PAW DFT, on periodic slabs. Learned potentials quenched any glass and proposed the poses and paths, and r²SCAN+rVV10 refined the lowest, so it gives the structures, bond lengths and charges. The other functionals' energies are single points on those structures, with hybrids only where the slab has a gap. A lower pose or path may exist, and only a few sorts of first reaction were searched. On a layer those were up to three sorts at what is left of the surface, and one attack on the inhibitor.", "known_errors": "Such calculations failed our test of whether they predict a measured selectivity. A kinetic rule, which we fixed beforehand, turned their energies into a call of growth on one surface, on the other, or with no selectivity. It was right for 22 of 50 published cases (44%), where always saying “no selectivity” is right for 25. Of the 25 selective cases it got 6 and had 3 backwards, and it called 9 of the other 25 selective. Where all the functionals agreed it was right for 19 of 38. On 24 further cases it got 11, as does that same guess. This tests the slabs, the energies and that rule together, and says nothing of any one energy's accuracy. The simpler comparisons of rates that are given here weren't tested themselves, and neither they nor the methods' agreement should be read as a forecast of whether or where a film grows. Each surface is one small, ideal patch, which is taken to stay as it is. A rate is that of the most reactive site that was found, however scarce, so a face with few such sites can seem as reactive as one with many. Steps, grain boundaries, dirt, later reactions, the precursor's decomposition in the gas and the growth of nuclei are left out, so a ratio of first steps' rates isn't a film's selectivity. This method's transition states missed our check against measurements: r²SCAN+rVV10 put 18 of 19, mostly of small molecules on silicon and metals, lower against the gas than experiments do, and was off by 0.38 eV on average (76% of their mean size, or 3.7 decades in a rate at 250 °C), and rev-vdW-DF2 by 0.30 eV (59%). A second check judged r²SCAN+rVV10's mean errors by pass marks that we fixed beforehand. Its measurements are mostly of small molecules, and its desorptions mostly of weakly bound ones, near 200 K. The 55 free-energy barriers to desorption from metals were 22% off, mostly too high, which passes, but is no better than guessing one value for all (rev-vdW-DF2 was 30% off, mostly too low, and misses). Without Au and Ag r²SCAN+rVV10's error is 32%, which would miss. The 31 on bare oxides and graphite were 18% off, which passes (rev-vdW-DF2 was 29% off, and misses). The 20 prefactors of desorption were 1.5 decades off, mostly too high, which only just passes, but is no better than guessing one value for all. The 16 free-energy barriers to a first reaction on metals were 26% off, mostly too low, which misses (rev-vdW-DF2 was 26% off, mostly too low, and misses). The 14 free-energy barriers to a layer's decomposition on metals were 51% off, mostly too high, which misses, and is no better than guessing one value for all (rev-vdW-DF2 was 50% off, and misses). The worst was four times too high, in a perfect layer that left its fragments no free site, and 3 more layers gave no value. The 10 chances that a precursor reacts at a collision were 4.2 decades off, too high in 8, which misses, and is no better than guessing one value for all (rev-vdW-DF2 was 4.0 decades off, too high in 8, and misses). About half of those references are our estimates from the dose that saturates a face, whereas the calculation is for its best site. The 12 chances that H₂ or CH₄ reacts at a collision with a metal were 1.6 decades off, too high in 12, which passes (rev-vdW-DF2 was 1.0 decades off, too high in 10, and passes). The 43 full layers' densities were 27% off, which misses. On metals the outcome was right for 42 of 43 molecules that react on heating, and 18 of 27 that leave whole, which misses. Another 5 of its slowest cases hadn't ended. No rate was checked for a precursor of Mo, Ru or Hf, on a native oxide, or for any precursor on a layer. The Si₃N₄ slab isn't in its lowest form. The values here count from the slab as it was prepared, unless they say otherwise.", "definitions": "Energies are electronic ones, in eV, with no zero-point term. A binding energy, a top and a reaction energy count from the surface and the molecule apart, and are negative where they lie lower. A reaction's top is its highest saddle, or what stands in for one, and its products may lie higher still. Its barrier is that top above the whole molecule's bound state, as it's given. No barrier was searched between that state and the gas or a path's start, so the desorption barrier is taken as the binding's size. A reaction's values are those of the site where its path was followed, and its product may lie lower at another. A table of the fastest reaction's rates takes each method's own fastest at each temperature. But on a layer each reaction's way in from the gas was followed too, and gives the top where it's the harder step. A layer's loss counts from the intact layer, with any co-reactant apart. It's that of one of the better-held molecules, so a weaker one may go sooner, and the last ones later. A method that has no value for it is given r²SCAN+rVV10's in the fates. Those and the uptakes are a freshly dosed layer's, before any co-reactant. A star marks what is bound to the surface, and ·H a molecule or ligand that has taken up a hydrogen.", "rates": {"about": "Rates are by transition-state theory, from each named method's energies on r²SCAN+rVV10's structures, with a value for each temperature. The spread is the range of the methods' logarithms. rev-vdW-DF2 and optB88-vdW are close kin, so their agreement shows little. Gases are ideal, with their translation, rigid rotation, symmetry number and spin. Calculated vibrations are r²SCAN+rVV10's harmonic ones, of the whole molecule and of the surface's light atoms that it engages. A small imaginary one counts as real, and any under 50 cm⁻¹ is raised to that. Estimated vibrations come from a rule of ours, which turns a gas's rigid motions into soft vibrations and is fitted to calculated ones, so their prefactors are only typical ones. On 919 calculated states, most of them outside that fit, it misses the free energy's thermal part by 12% on average (about 13-fold in a rate at 280 °C), and by far more with bulky ligands, so it's shifted to match a like calculated state where there is one. For a bulky precursor that is bonded or reacting on an insulator's layer, that shift instead comes from fits of ours to how tightly its structure is held, made on about 4,000 calculated states. With each face left out in turn, they miss those states' thermal part by 5% on average (about threefold in a rate at 250 °C). They're less sure in the most crowded states, and at a top that is no saddle. On a conductor's layer the same fits are used, and are less sure, since they were made on insulators. They're corrected there by half of their mean miss on the clean face, for that precursor or else for others. Every site is taken to cover 0.2 nm², to match the calculated one, to ignore its neighbours and to trap each molecule that strikes it while it's empty. Desorption follows from that by detailed balance. “At once” marks a constant over kT/h, about 10¹³ s⁻¹, where this theory fails and no spread is given. A reaction's rate is how fast an unreacted site is converted for good, if that were its only reaction. A product can fall back until its by-product leaves, or until a further step uses it up, which is assumed to take a second. Only the time that a site spends unreacted is counted, so a rate can exceed that step's. A layer's group that leaves as a molecule counts as lost only once it's in the gas. An H atom that splits off an arriving molecule on a metal is assumed not to return. The rate includes the wait for a molecule, so it can't exceed the collisions, and methods that all reach that limit may still differ on the barrier. Tunnelling, other conformers and a weakly bound molecule's free gliding are left out, so the spread isn't the whole error. These are single steps on an ideal face, and not rates of growth.", "celsius": [150, 250, 350], "pressures_Pa": {"precursor": 10, "inhibitor": 100, "co-reactant": 100}}, "surfaces": {"TiN(100)": {"is": "bare TiN(100)", "work_function_eV": {"r²SCAN+rVV10": 2.79}}, "Si₃N₄": {"is": "amorphous Si₃N₄ with 4.3 NH₂ and 4.3 NH per nm²", "note": "This is one patch of 1.2 nm² of one glass, whose sites differ from each other and from other patches'. Its top has tetrahedra that share an edge, which may be unusually reactive.", "slab's_band_edges_from_the_vacuum_eV": {"r²SCAN+rVV10": {"highest_filled": -4.53, "lowest_empty": -0.76}, "HSE06-D3(BJ)": {"highest_filled": -5.15, "lowest_empty": -0.75}}}}, "precursor_on_the_clean_surfaces": {"TiN(100)": {"cell": "1.16 nm², 104 atoms before the gas, 3×3 k-points and 510 eV", "doubts": ["Some of these results are doubtful; see the notes after them."], "whole_molecule": {"held_by": "1 bond between its Al and the face's N and 2 bonds between its H and the face's Ti", "shortest_distances_Å": {"its Al to the face's N": 1.99, "its H to the face's Ti": 1.93}, "its_most_stretched_bond": "Al–N, by 5%", "bader_charge_of_the_bound_molecule_e": 0.13, "binding_energy_eV": {"r²SCAN+rVV10": -2.12, "rev-vdW-DF2": -1.87, "optB88-vdW": -1.94, "spread": "0.25 eV (12%)"}, "vibrations": "calculated", "desorption": {"log10_prefactor_per_second_at_250_C": 17.8, "log10_rate_constant_per_second": {"r²SCAN+rVV10": [-6.0, -1.4, 1.7], "rev-vdW-DF2": [-2.9, 1.1, 3.7], "optB88-vdW": [-3.8, 0.3]}}}, "fastest_reaction_by_r²SCAN+rVV10_at_250_C": {"equation": "AlH₃(NMe₃) → AlH₃* + NMe₃*, and then C₃H₉N leaves to the gas", "doubts": ["Some of these results are doubtful; see the notes after them."], "sort": "scission of its Al–NMe₃ bond", "lengths_at_its_top_Å": {"Al–N, parting": 3.69}, "reaction_energy_with_the_by_product_in_the_gas_eV": {"r²SCAN+rVV10": -1.14, "rev-vdW-DF2": -0.99, "optB88-vdW": -1.0, "spread": "0.15 eV (13%)"}, "desorption_barrier_of_the_by_product_eV": {"r²SCAN+rVV10": 1.22, "rev-vdW-DF2": 1.06, "optB88-vdW": 1.19, "spread": "0.16 eV (13%)"}, "vibrations": "calculated", "log10_prefactor_per_second_at_250_C": 13.9, "notes_on_the_results": {"doubts": ["Another proposed path, which might be lower, came to nothing in DFT.", "Its saddle is very loose, or another motion's.", "Its by-product was taken away and the rest relaxed. A short scan of any bond that held it met nothing harder than the reaction itself, but no saddle was searched for, so the rate is an upper limit."]}}, "other_reactions": [{"equation": "AlH₃(NMe₃) → AlH₂(NMe₃)* + H*", "r²SCAN+rVV10": {"reaction_energy_eV": -1.22}, "notes_on_the_results": {"doubts": ["At 250 °C its product mostly falls back."]}}], "notes_on_the_results": {"doubts": ["The program warned of the electronic state or energy of the bound molecule (density in vacuum)."]}}, "Si₃N₄": {"cell": "1.16 nm², 105 atoms before the gas, 1×1 k-points and 510 eV", "whole_molecule": {"held_by": "1 bond between its Al and the face's N", "shortest_distances_Å": {"its Al to the face's N": 2.13}, "its_most_stretched_bond": "Al–N, by 9%", "bader_charge_of_the_bound_molecule_e": 0.04, "binding_energy_eV": {"r²SCAN+rVV10": -1.09, "rev-vdW-DF2": -1.0, "optB88-vdW": -1.15, "HSE06-D3(BJ)": -1.21, "ωB97M-V": -1.16, "spread": "0.21 eV (19%)"}, "vibrations": "calculated", "desorption": {"log10_prefactor_per_second_at_250_C": 17.5, "log10_rate_constant_per_second": {"r²SCAN+rVV10": [5.8, 8.1, 9.6], "rev-vdW-DF2": [6.9, 9.0, 10.3], "optB88-vdW": [5.2, 7.6, 9.2], "HSE06-D3(BJ)": [7.0, 8.6], "ωB97M-V": [5.0, 7.4, 9.1]}}}, "fastest_reaction_by_r²SCAN+rVV10_at_250_C": {"equation": "AlH₃(NMe₃) → AlH₃* + NMe₃", "doubts": ["Some of these results are doubtful; see the notes after them."], "sort": "loss of its NMe₃ to the gas", "lengths_at_its_top_Å": {"Al–N, parting": 3.23, "Al–N, forming": 2.01}, "reaction_energy_with_the_by_product_in_the_gas_eV": {"r²SCAN+rVV10": -0.3, "rev-vdW-DF2": -0.31, "optB88-vdW": -0.34, "HSE06-D3(BJ)": -0.47, "ωB97M-V": -0.31, "spread": "0.17 eV (57%)"}, "desorption_barrier_of_the_by_product_eV": {"r²SCAN+rVV10": 0.58, "rev-vdW-DF2": 0.52, "optB88-vdW": 0.68, "HSE06-D3(BJ)": 0.58, "ωB97M-V": 0.65, "spread": "0.16 eV (28%)"}, "vibrations": "calculated", "log10_prefactor_per_second_at_250_C": 13.8, "notes_on_the_results": {"doubts": ["Its saddle is very loose, or another motion's."]}}, "other_reactions": [{"equation": "N–H* + AlH₃(NMe₃) → N–AlH₂(NMe₃)* + H₂", "r²SCAN+rVV10": {"reaction_energy_with_the_by_product_in_the_gas_eV": -1.16, "the_same_with_the_product_settled_to_a_lower_form_which_the_rates_do_not_use_eV": -1.28}}]}}, "inhibitor_on_the_clean_surfaces": {"TiN(100)": {"cell": "1.16 nm², 104 atoms before the gas, 3×3 k-points and 510 eV", "whole_molecule": {"held_by": "1 bond between its N and the face's Ti", "shortest_distances_Å": {"its N to the face's Ti": 2.37}, "bader_charge_of_the_bound_molecule_e": -0.05, "binding_energy_eV": {"r²SCAN+rVV10": -1.35, "rev-vdW-DF2": -1.16, "optB88-vdW": -1.31, "spread": "0.19 eV (14%)"}, "vibrations": "calculated", "desorption": {"log10_prefactor_per_second_at_250_C": 17.6, "log10_rate_constant_per_second": {"r²SCAN+rVV10": [2.8, 5.7, 7.6], "rev-vdW-DF2": [5.0, 7.5, 9.1], "optB88-vdW": [3.2, 6.0, 7.9], "spread": [2.2, 1.8, 1.5]}}}, "fastest_reaction_by_r²SCAN+rVV10_at_250_C": {"equation": "aniline → NHPh* + H*, by N–H scission, with the H going to the face's N", "doubts": ["Some of these results are doubtful; see the notes after them."], "sort": "scission of its N–H bond at the face's N", "lengths_at_its_top_Å": {"N–H, parting": 1.37, "H–N, forming": 1.25}, "bader_charge_of_the_gas's_atoms_at_its_end_e": -0.31, "vibrations": "calculated and estimated", "log10_prefactor_per_second_at_250_C": 12.7, "notes_on_the_results": {"doubts": ["By r²SCAN+rVV10 at 250 °C its H could return within a second, so its rate holds only if that H is carried off."]}}, "other_reactions": [{"equation": "aniline → C₆H₆N* + H*, by C–H scission, on the face's metal atoms", "doubts": ["Some of these results are doubtful; see the notes after them."], "notes_on_the_results": {"doubts": ["Its reaction energy is that of a lower form of the product, to which no way was calculated."]}}, {"equation": "aniline → C₆H₆N* + H*, by C–H scission, with the H going to the face's N", "notes_on_the_results": {"doubts": ["At 250 °C its product mostly falls back."]}}]}, "Si₃N₄": {"cell": "1.16 nm², 105 atoms before the gas, 1×1 k-points and 510 eV", "whole_molecule": {"held_by": "1 hydrogen bond between its H and the face's N", "shortest_distances_Å": {"its H to the face's N": 2.11}, "bader_charge_of_the_bound_molecule_e": -0.02, "binding_energy_eV": {"r²SCAN+rVV10": -0.89, "rev-vdW-DF2": -0.82, "optB88-vdW": -0.97, "HSE06-D3(BJ)": -0.98, "ωB97M-V": -0.91, "spread": "0.16 eV (18%)"}, "vibrations": "calculated", "desorption": {"log10_prefactor_per_second_at_250_C": 17.1, "log10_rate_constant_per_second": {"r²SCAN+rVV10": [7.8, 9.6, 10.8], "rev-vdW-DF2": [8.7, 10.3, 11.4], "optB88-vdW": [6.8, 8.8, 10.1], "HSE06-D3(BJ)": [6.8, 8.8, 10.1], "ωB97M-V": [7.6, 9.4, 10.7], "spread": [1.9, 1.5, 1.3]}}}, "fastest_reaction_by_r²SCAN+rVV10_at_250_C": {"equation": "aniline → NHPh* + H*, by N–H scission, opening one of the face's Si–N bonds", "sort": "scission of its N–H bond", "lengths_at_its_top_Å": {"N–H, parting": 1.36, "N–Si, parting": 1.89, "H–N, forming": 1.26, "N–Si, forming": 2.05}, "bader_charge_of_the_gas's_atoms_at_its_end_e": -0.46, "vibrations": "calculated", "log10_prefactor_per_second_at_250_C": 11.9}, "other_reactions": [{"equation": "NH₂* + aniline → NHPh* + NH₃", "r²SCAN+rVV10": {"reaction_energy_with_the_by_product_in_the_gas_eV": -0.27}}]}}, "inhibitor_layers": {"TiN(100)": {"form": "a layer of C₆H₆N from aniline, held by N–Ti bonds (aniline → C₆H₆N* + ½ H₂)", "doubts": ["Some of these results are doubtful; see the notes after them."], "molecules_in_the_cell": 8, "height_Å": 6.5, "bonds_to_the_face": {"N–Ti": {"for_each_molecule": 1.0, "mean_Å": 1.97}}, "share_of_the_face_hidden_from_above": 0.92, "widest_opening_from_above_Å": 0.9, "widest_opening_with_one_missing_Å": 2.0, "energy_of_adding_the_first_eV": {"r²SCAN+rVV10": -1.27, "rev-vdW-DF2": -0.99, "optB88-vdW": -1.19, "spread": "0.28 eV (22%)"}, "loss_by_H₂": {"equation": "C₆H₆N* + H₂ → aniline + H*", "note": "In r²SCAN+rVV10 its top is crossed far faster than this, and the rate is set by the escape of what leaves.", "reaction_energy_with_the_by_product_adsorbed_eV": {"r²SCAN+rVV10": -0.02, "rev-vdW-DF2": 0.06, "optB88-vdW": 0.09, "spread": "0.11 eV"}, "reaction_energy_with_the_by_product_in_the_gas_eV": {"r²SCAN+rVV10": 1.66, "rev-vdW-DF2": 1.6, "optB88-vdW": 1.86, "spread": "0.26 eV (16%)"}, "vibrations": "calculated", "log10_rate_per_molecule_per_second": {"r²SCAN+rVV10": [-11.3, -7.4, -4.8], "rev-vdW-DF2": [-10.7, -6.9], "optB88-vdW": [-13.8, -9.4, -6.5]}}, "notes_on_the_results": {"doubts": ["The program warned of the cell with 4 molecules (density in vacuum).", "The program warned of the cell with 5 molecules (density in vacuum).", "The program warned of the cell with 6 molecules (density in vacuum).", "The program warned of the cell with 7 molecules (density in vacuum).", "The program warned of the cell with 8 molecules (density in vacuum).", "The program warned of the cell with 9 molecules (density in vacuum).", "The program warned of the layer with a hole (density in vacuum)."]}}, "Si₃N₄": {"no_layer": "No layer was built, since by r²SCAN+rVV10 the whole molecule leaves within a second even at 100 °C, and no reaction that was found would leave a lasting product within an hour at 1 kPa and up to 400 °C."}}, "precursor_on_a_full_layer": {"TiN(100)": {"not_searched": ["The clean face's reaction AlH₃(NMe₃) → AlH₂(NMe₃)* + H* wasn't searched here."], "whole_molecule": {"held_by": "no bond or hydrogen bond, going by distances", "shortest_distances_Å": {"its Al to an inhibitor's H": 3.24}, "height_of_its_Al_above_the_undisturbed_layer's_highest_heavy_atom_Å": 3.8, "bader_charge_of_the_bound_molecule_e": 0.0, "binding_energy_eV": {"r²SCAN+rVV10": -0.34, "rev-vdW-DF2": -0.3, "optB88-vdW": -0.45, "spread": "0.15 eV (44%)"}, "vibrations": "estimated", "desorption": {"log10_rate_constant_per_second": {"r²SCAN+rVV10": ["at once", "at once", "at once"], "rev-vdW-DF2": ["at once", "at once", "at once"], "optB88-vdW": [12.4, "at once", "at once"]}}}, "fastest_reaction_by_r²SCAN+rVV10_at_250_C": {"equation": "[C₆H₅N]H* + AlH₃(NMe₃) → [C₆H₅N]AlH₂(NMe₃)* + H₂, where the inhibitor's group is in square brackets", "sort": "an attack at the inhibitor's own N–H", "lengths_at_its_top_Å": {"N–H, parting": 1.31, "Al–H, parting": 1.86, "H–H, forming": 1.03, "Al–N, forming": 1.94}, "reaction_energy_with_the_by_product_in_the_gas_eV": {"r²SCAN+rVV10": 0.6, "rev-vdW-DF2": 0.84, "optB88-vdW": 0.66, "spread": "0.24 eV (40%)"}, "desorption_barrier_of_the_by_product_eV": "The products lie under 0.1 eV higher apart than where the path ended, which may be a strained state.", "vibrations": "estimated", "log10_prefactor_per_second_at_250_C": 8.9}}}, "run_times": {"about": "Measured hours of all the calculations that this pair draws on, most of which other records share. A card is a GPU.", "programs": ["dft", "dft", "PET-MAD-S 1.6.0", "simple-dftd3 1.7"], "r²SCAN+rVV10": {"core_hours": 1348.02}, "rev-vdW-DF2": {"core_hours": 157.86}, "optB88-vdW": {"core_hours": 194.1}, "HSE06-D3(BJ)": {"core_hours": 11.02, "card_hours": 0.05}, "ωB97M-V": {"core_hours": 22.54, "card_hours": 0.08}, "searches, and other runs": {"core_hours": 711.25, "card_hours": 0.23}}}